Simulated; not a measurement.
{"formula": "Sc3Cu3GeSi2", "space_group": "P-62m", "property": "relaxed structure and formation energy", "method": {"name": "r²SCAN", "program": "dft", "known_error": "On alloys and other crystals with few anions or none in our tests, it missed measured formation enthalpies by 0.05 eV per atom and volumes by 1.5% on average. Its competing phases and elements may have used any of our builds. Put on one zero, their energies agreed within 0.13 meV per atom in nine of ten, but about one magnetic run in fifty ended in another state."}, "notes": ["A learned potential took the relaxation's first steps, and DFT finished it. No distortion of lower symmetry was looked for, except any that an order of spins or orbitals brings, so the crystal may be unstable against one.", "The hull is built from a list of measured and predicted phases of these elements, in the same method. Most of those were relaxed by a learned potential and then loosely by DFT, which in a few left the potential's cell as it was.", "In our tests the cohesive energies of 22 transition metals missed by 0.4 eV per atom on average, and a compound carries its elements' errors in proportion.", "The states at the Fermi level are averaged over about 0.1 eV.", "The formation energy is relative to hcp Sc (ferromagnetic in r²SCAN, unlike the real metal; the moments lower that metal by about 40 meV per Sc atom), fcc Cu, diamond Ge and diamond Si.", "Our list of phases has no other structure of this formula, so none was compared."], "structure": {"cell": {"a": 6.414, "c": 3.964}, "sites": [["Sc", "3f", 0.4312, 0, 0], ["Cu", "3g", 0.7502, 0, 0.5], ["Ge", "1a", 0, 0, 0], ["Si", "2d", "1/3", "2/3", 0.5]], "relaxed_in": "r²SCAN", "before_relaxation": {"source": "a calculated one from the Open Quantum Materials Database", "space_group": "P-62m", "cell": {"a": 6.461, "c": 3.981}, "sites": [["Sc", "3f", 0.4299, 0, 0], ["Cu", "3g", 0.7493, 0, 0.5], ["Ge", "1a", 0, 0, 0], ["Si", "2d", "1/3", "2/3", 0.5]]}}, "values": {"formation_energy_eV_per_atom": -0.693, "energy_above_hull_meV_per_atom": 11, "cohesive_energy_eV_per_atom": 4.8, "band_gap_eV": 0.0, "states_at_fermi_level_per_eV_per_atom": 0.17, "unenhanced_sommerfeld_coefficient_mJ_per_K2_per_mol_of_atoms": 0.39, "density_g_per_cm3": 5.34, "volume_Å3_per_atom": 15.69, "magnetic_order": "none", "dimensions_of_bonding": 3, "is_polar": false, "nearest_neighbours_Å": {"Cu–Si": 2.45, "Cu–Ge": 2.55, "Sc–Si": 2.75}, "neighbours": {"Sc": "4 Si at 2.75 Å, 1 Ge at 2.77 Å, 6 Cu (2 at 2.85 and 4 at 3.12 Å) and 4 Sc at 3.30 Å", "Cu": "2 Si at 2.45 Å, 2 Ge at 2.55 Å, 2 Cu at 2.77 Å and 6 Sc (2 at 2.85 and 4 at 3.12 Å)", "Ge": "6 Cu at 2.55 Å and 3 Sc at 2.77 Å", "Si": "3 Cu at 2.45 Å and 6 Sc at 2.75 Å"}, "shortest_distances_of_other_pairs_Å": {"Si–Si": 3.7, "Ge–Ge": 3.96}, "lowest_mixture_of_other_formulas": [{"formula": "ScCuSi", "space_group": "P-62m", "share_of_atoms": 0.5, "formation_energy_eV_per_atom": -0.696, "structure_is_from": "the Materials Project"}, {"formula": "Sc3Cu3Ge2Si", "space_group": "P-62m", "share_of_atoms": 0.5, "formation_energy_eV_per_atom": -0.712, "structure_is_from": "OQMD"}], "energy_above_that_mixture_meV_per_atom": 11}, "notes_on_the_results": {"notes": ["No lower state came from starting with parallel spins.", "Its electrons could fill whole bands, but these overlap the next by at least 0.74 eV."]}, "run_times": {"relaxation_and_ground_state": ["The learned potential PET-MAD, first guess at the structure, which DFT may not use (9 atoms): 13 s on 4 vCPUs (AMD EPYC).", "r²SCAN single point, 5 runs (9 atoms): from 12 s (324 k-points, light settings) to 21 s (832 k-points) on 4 vCPUs (AMD EPYC), summing to 81 s.", "r²SCAN relaxation (9 atoms, 360 k-points, 5 steps): 21 s on 4 vCPUs (AMD EPYC).", "r²SCAN single point with band energies (9 atoms, 360 k-points, bands at 144 k-points): 25 s on 4 vCPUs (AMD EPYC).", "Together these used 9.3 vCPU-minutes."]}}